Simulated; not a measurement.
{"formula": "ZnSiP2", "space_group": "I-42d", "property": "core-level shift in X-ray photoemission", "of": {"line": "P 2p", "reference": "CoP, in space group 62"}, "method": {"name": "r²SCAN without spin–orbit coupling, with a core electron taken out of one atom in a supercell of 64 atoms, and the valence electrons relaxed (ΔSCF). Our own script subtracts the reference crystal's result", "program": "VASP 6.6.1, with our DFT code and pydefect 0.10.1 for a charged supercell's images", "known_error": "In our tests on 31 lines of mostly covalent crystals with a gap and no oxygen or halogen, it missed the measured shifts by 0.3 eV on average, usually too high, and by about 0.9 in diamond, AlN and ZnS, while in ionic oxides most shifts were about 1 eV too high."}, "notes": ["The hole leaves the supercell charged. The screening part includes a correction of +0.20 eV for its periodic images, with the electrons' permittivity of 9.5 to 9.6 that our DFT code gives in r²SCAN.", "Counted from the valence band's top, as the known error's measurements of such crystals are too, a shift tells as much of that top as of the atom's charge. Counted from the Fermi level, as most spectra are, the line would lie higher by up to that top's real distance from the conduction band. The top is r²SCAN's, whose error differs between kinds of state, so a small shift between two crystals with unlike tops may be the functional's.", "A positive shift is a higher binding energy than the reference's. The initial-state part is from the level's depth in the ground state, and the screening part is positive where the hole is screened less well than in the reference. Satellites, vibrations and surfaces are left out.", "The level's depth is from the crystal's own cell, and the screening part from two runs of the supercell with the same settings, with the hole and without. There the hole's atom is a species of its own, and the others may have softer PAW files.", "The reference was calculated at its measured structure.", "The remaining notes are on the crystal's structure and ground state.", "The gap in r²SCAN is typically 20 to 30% too narrow, by our tests."], "structure": {"cell": {"a": 5.378, "c": 10.466}, "sites": [["Zn", "4a", 0, 0, 0], ["Si", "4b", 0, 0, 0.5], ["P", "8d", 0.2668, 0.25, 0.125]], "relaxed_in": "r²SCAN", "starting_structure": "a calculated one from the Open Quantum Materials Database"}, "values": {"binding_energy_from_the_valence_band_top_eV": 128.05, "binding_energy_shift_eV": -1.45, "initial_state_part_eV": -2.07, "screening_part_eV": 0.62, "counted_from": "the valence band's top", "reference_counted_from": "the Fermi level"}, "ground_state": {"method": "r²SCAN", "program": "our DFT code", "energy_above_hull_meV_per_atom": 0, "magnetic_order": "none"}, "run_times": {"this_property": ["Our DFT code, r²SCAN DFPT permittivity and Born charges with their ground state (8 atoms, 147 k-points, 147-point k-mesh for the density and further k-points of its own for the field's response): 14 s on 16 vCPUs (AMD EPYC).", "pydefect, image-charge correction: 1 s on 4 vCPUs (AMD EPYC).", "Its runs, timed or not, include those on its reference."]}}